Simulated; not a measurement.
{"reaction": "Cu(iPr-amd)2 + H2O → Cu(OH)(iPr-amd) + HiPr-amd", "what": "Exchange of iPr-amd in bis(N,N'-diisopropylacetamidinato)copper with H2O, in the gas", "ligands": {"iPr-amd": "N,N'-diisopropylacetamidinato", "OH": "hydroxo"}, "about": "Each species is calculated as one uncharged molecule in vacuum, in its lowest form found, whatever its form in a real solid, liquid or vapour. Molecules are chosen to fill series, and some have never been made.", "series": ["Exchange of iPr-amd in M(iPr-amd)2 with H2O, in the gas", "Exchange of X in CuX2 with H2O, in the gas"], "method": {"program": "The DFT code, in Gaussian basis sets, with all electrons and scalar relativity (X2C).", "structures": "Shapes, conformers and spins were searched with the learned potential OrbMol-v2. The lowest few of each spin were then relaxed in PBE0-D3(BJ), which also gave the harmonic vibrations. That used x2c-TZVPPall on C and H, and the energies' basis on other atoms.", "energies": "Single points on those structures, each with a search for lower electronic states, in x2c-TZVPPall (quadruple zeta from K on) with added diffuse functions, and with no counterpoise correction. Open shells are unrestricted, and so is a singlet where that lowers it. Each species has the spin that is lowest in ωB97M-V, which is the main method. ωB97M(2) is a double hybrid. Its second-order term can fail badly for a partly filled d shell, above all in the first row.", "thermal_terms": "An ideal gas at 1 bar, of rigid rotors with PBE0-D3(BJ)'s unscaled harmonic vibrations. The entropy of modes under about 100 cm⁻¹ is damped by Grimme's formula. Only one conformer counts, so entropies and free energies of floppy molecules are rough. All the methods share these terms, and the spin–orbit shift.", "charges_and_bond_orders": "Intrinsic charges and spin populations come from the DFT code's own form of intrinsic atomic orbitals, and bond orders are Wiberg–Mayer indices in similar orbitals.", "spin_orbit_coupling": "Only degenerate radicals' first-order lowering is counted, from their PBE0 orbitals, or for a free atom from the DFT code's built-in PBE atom."}, "check_against_measurements": "This reaction counts as unchecked, as the check had too few cases like it. On 30 measured exchange enthalpies (nearly all the mean, per ligand, of replacing all of a centre's halides, methyls or hydrides with HF or water), ωB97M-V is off by a mean of 5 kJ/mol (11%), and passes the marks that were set beforehand.", "check_of_the_search": "Of 139 random reactions that were searched again, with 2.5 times the effort and other random starts, 0 of 263 species and 2 of 32 saddles came out over 4 kJ/mol lower. The largest fall in a barrier was 41 kJ/mol (13%). The reaction enthalpies moved by a mean of 0.1 kJ/mol (0.04%). That leaves out 1 whose repeat hadn't ended.", "products_less_reactants": {"enthalpy_at_298_K_kJ_per_mol": {"ωB97M-V": 45.1, "PBE0-D3(BJ)": 47.9, "r²SCAN-D4": 38.2, "ωB97M(2)": 47.5}, "agreement": "The 4 values agree on its sign. They span 10 kJ/mol, or 22% of ωB97M-V's.", "its_parts_kJ_per_mol": {"ωB97M-V electronic energy": 43.3, "spin–orbit shift": 0.0, "PBE0-D3(BJ) zero-point energy": 5.6, "heating to 298 K": -3.9}, "PBE0-D3(BJ)_entropy_at_298_K_J_per_mol_K": 77, "ωB97M-V_Gibbs_energy_at_1_bar_kJ_per_mol": {"298 K": 22, "500 K": 5, "700 K": -11}, "D3(BJ)_dispersion's_part_of_PBE0's_value_kJ_per_mol": 27.4}, "barrier": {"path": "One step, in the reactant's spin, in which one molecule of the co-reactant binds to the centre, and passes a hydrogen to the leaving ligand's donor atom. No other mechanism was searched, and one may be faster. Any complex of the two reactants isn't calculated here. Where a Lewis acid meets a base such as NH3 or H2O, the barrier from their complex can be higher by 100 kJ/mol or more.", "search": "It's the lowest found in 48 tries with the learned potential OrbMol-v2, refined in ωB97M-V. Only the potential's own saddle, which lies close by, was followed downhill to both sides. ", "check_against_measurements": "This kind of step is unchecked, as the check had no such case. A check on 9 measured activation energies (of β-hydride elimination from alkyls of B, Al and Ga, and of the decay of SiH4, Si2H6 and GeH4) missed its marks, as only 5 gave a saddle in PBE0. With ωB97M-V added for such saddles, 9 of the same cases give one, and ωB97M-V is off by a mean of 10 kJ/mol (6.3%), and most on Si2H6, whose saddle lies under its products. Its changes between like molecules are 83% off, and too few are clear for a verdict.", "notes": ["PBE0-D3(BJ) gave no saddle here that could be followed down to both sides, so for this barrier the structures and vibrations of the saddle and the reactants are ωB97M-V's.", "The saddle lies below the separate reactants, which first bind to each other.", "In enthalpy the saddle lies below the separate products, so parting those takes more than this barrier."], "from_the_separate_reactants_to_the_saddle_without_tunnelling": {"enthalpy_at_298_K_kJ_per_mol": {"ωB97M-V": -34.8, "PBE0-D3(BJ)": -36.3, "r²SCAN-D4": -49.6, "ωB97M(2)": -32.3}, "agreement": "The 4 values agree on its sign. They span 17 kJ/mol, or 50% of ωB97M-V's.", "its_parts_kJ_per_mol": {"ωB97M-V electronic energy": -29.5, "spin–orbit shift": 0.0, "ωB97M-V zero-point energy": 1.9, "heating to 298 K": -7.2}, "ωB97M-V_entropy_at_298_K_J_per_mol_K": -168, "ωB97M-V_Gibbs_energy_at_1_bar_kJ_per_mol": {"298 K": 15, "500 K": 49, "700 K": 82}, "D3(BJ)_dispersion's_part_of_PBE0's_value_kJ_per_mol": -14.4}, "saddle_in_ωB97M-V_with_PBE0's_charges_and_orders": {"imaginary_wavenumber_cm⁻¹": 364, "breaking": [{"bond": "O–H", "length_Å": 1.123, "order": 0.49}, {"bond": "Cu–N", "length_Å": 2.945, "order": 0.0}], "forming": [{"bond": "N–H", "length_Å": 1.39, "order": 0.36}, {"bond": "Cu–O", "length_Å": 2.036, "order": 0.24}], "moving_hydrogen's_intrinsic_charge_e": 0.33, "centre's_intrinsic_charge_e": 1.15, "atoms_Å": "Cu 0.000 0.000 0.000; C 0.028 2.554 2.805; C -0.646 2.774 1.452; C -2.139 2.486 1.540; N -0.072 1.916 0.434; C 1.097 2.118 -0.153; C 1.956 3.336 0.035; N 1.434 1.095 -0.926; C 2.801 0.850 -1.344; C 2.800 0.043 -2.635; C 3.563 0.102 -0.250; H -0.071 1.506 3.091; H -0.428 3.176 3.577; H 1.091 2.796 2.758; H -0.526 3.823 1.159; H -2.618 3.130 2.277; H -2.618 2.642 0.574; H -2.294 1.448 1.840; H 2.302 3.703 -0.930; H 1.419 4.132 0.541; H 2.836 3.085 0.628; H 3.308 1.802 -1.537; H 3.818 -0.185 -2.954; H 2.267 -0.897 -2.478; H 2.300 0.588 -3.436; H 3.059 -0.844 -0.041; H 4.591 -0.111 -0.551; H 3.588 0.677 0.677; C 1.287 -3.476 3.181; C 1.649 -3.615 1.708; C 3.148 -3.405 1.506; N 0.865 -2.646 0.960; C 0.633 -2.732 -0.333; C 1.102 -3.907 -1.162; N -0.004 -1.721 -0.924; C -0.572 -1.878 -2.260; C -1.868 -2.691 -2.211; C -0.866 -0.510 -2.863; H 1.850 -4.185 3.788; H 1.513 -2.467 3.529; H 0.223 -3.655 3.338; H 1.395 -4.638 1.406; H 3.424 -3.486 0.454; H 3.429 -2.409 1.850; H 3.725 -4.141 2.069; H 0.276 -4.368 -1.698; H 1.817 -3.557 -1.908; H 1.584 -4.668 -0.560; H 0.138 -2.386 -2.924; H -2.275 -2.842 -3.213; H -2.610 -2.153 -1.618; H -1.724 -3.668 -1.750; H -1.599 0.022 -2.248; H 0.027 0.105 -2.921; H -1.290 -0.620 -3.862; O -0.624 -0.813 1.759; H 0.041 -1.691 1.545; H -1.529 -1.134 1.729"}}, "rates": {"method": "Transition-state theory for this one path, with no tunnelling or recrossing, for a free precursor molecule in 100 Pa of the co-reactant. It's capped where the step or its reverse would outrun the collisions of hard spheres 5 Å across. Where the two bind by over about 90 kJ/mol, most of the precursor can be held as their complex, and reacts more slowly than this. It's the forward rate alone, in the high-pressure limit, so a small molecule at a reactor's pressure can be far slower, and a surface far faster. The rates aren't checked against measurements, and an error of 10 kJ/mol changes one 8-fold at 300 °C. The methods share their entropies, whose error can be tenfold too, and isn't in the spread.", "200 °C": {"log10_of_the_rate_per_s": {"ωB97M-V": 5.1, "PBE0-D3(BJ)": 5.2, "r²SCAN-D4": 6.5, "ωB97M(2)": 4.8}, "spread_across_methods_in_powers_of_ten": 1.7, "in_ωB97M-V": {"set_by": "the saddle", "ΔH_kJ_per_mol": -35, "log10_of_the_prefactor_of_exp(−ΔH/RT)_per_s": 1.2}}, "300 °C": {"log10_of_the_rate_per_s": {"ωB97M-V": 4.5, "PBE0-D3(BJ)": 4.6, "r²SCAN-D4": 5.9, "ωB97M(2)": 4.3}, "spread_across_methods_in_powers_of_ten": 1.6, "in_ωB97M-V": {"set_by": "the saddle", "ΔH_kJ_per_mol": -35, "log10_of_the_prefactor_of_exp(−ΔH/RT)_per_s": 1.3}}, "400 °C": {"log10_of_the_rate_per_s": {"ωB97M-V": 4.1, "PBE0-D3(BJ)": 4.2, "r²SCAN-D4": 5.3, "ωB97M(2)": 3.9}, "spread_across_methods_in_powers_of_ten": 1.3, "in_ωB97M-V": {"set_by": "the saddle", "ΔH_kJ_per_mol": -34, "log10_of_the_prefactor_of_exp(−ΔH/RT)_per_s": 1.5}}}, "species": [{"species": "Cu(iPr-amd)2", "name": "bis(N,N'-diisopropylacetamidinato)copper", "formula": "C16H34CuN4", "spin": "doublet", "⟨S²⟩_in_ωB97M-V": 0.753, "starts_relaxed": {"by the learned potential": 52, "by DFT, until clearly higher": 2}, "in_PBE0-D3(BJ)": {"bonds_to_the_centre": [{"ligand": "iPr-amd", "count": 2, "binds": "by 2 of its 2 possible donor atoms", "distances_Å": {"Cu–N": [1.982, 2.01]}, "sum_of_those_bonds'_orders": 0.65, "ligand's_intrinsic_charge_e": -0.57}], "angles_degrees": {"N–Cu–N": [66, 117, 159, 165]}, "centre's_charge_e": {"intrinsic": 1.15, "Bader": 1.08}, "centre's_intrinsic_spin_population": 0.65, "dipole_moment_D": 0.62, "highest_filled_level_eV": -5.36, "orbital_gap_eV": 3.93, "zero_point_energy_kJ_per_mol": 1281.8, "entropy_at_298_K_J_per_mol_K": 750, "strongest_harmonic_infrared_bands_[cm⁻¹,km/mol]": [[1464, 149], [1596, 1149], [3044, 140], [3122, 223], [3130, 242]], "atoms_Å": "Cu 0.000 0.000 0.000; C -2.683 1.913 1.435; C -1.709 2.696 0.568; C -2.368 3.177 -0.719; N -0.554 1.879 0.300; C 0.700 2.293 0.276; C 1.128 3.728 0.318; N 1.541 1.277 0.187; C 2.929 1.413 -0.178; C 3.178 0.760 -1.532; C 3.837 0.822 0.890; H -2.969 0.984 0.938; H -3.588 2.492 1.633; H -2.221 1.652 2.388; H -1.407 3.583 1.141; H -3.242 3.797 -0.507; H -1.668 3.761 -1.318; H -2.691 2.325 -1.320; H 1.444 4.051 -0.676; H 0.316 4.378 0.636; H 1.972 3.864 0.995; H 3.180 2.477 -0.272; H 4.229 0.829 -1.822; H 2.899 -0.296 -1.494; H 2.573 1.236 -2.307; H 3.649 -0.247 1.001; H 4.889 0.956 0.629; H 3.655 1.295 1.857; C 1.618 -2.277 2.262; C 1.289 -2.839 0.887; C 2.553 -3.113 0.080; N 0.409 -1.929 0.202; C -0.620 -2.266 -0.554; C -0.930 -3.661 -1.004; N -1.339 -1.208 -0.888; C -2.316 -1.204 -1.948; C -3.680 -0.767 -1.434; C -1.845 -0.306 -3.086; H 2.310 -2.929 2.799; H 2.073 -1.290 2.168; H 0.709 -2.169 2.857; H 0.778 -3.798 1.043; H 2.306 -3.543 -0.892; H 3.099 -2.185 -0.095; H 3.215 -3.806 0.606; H -1.995 -3.873 -0.912; H -0.656 -3.782 -2.055; H -0.375 -4.399 -0.430; H -2.425 -2.219 -2.350; H -4.427 -0.797 -2.231; H -3.635 0.253 -1.051; H -4.013 -1.415 -0.621; H -1.684 0.710 -2.717; H -0.900 -0.666 -3.495; H -2.580 -0.267 -3.893"}}, {"species": "H2O", "name": "water", "formula": "H2O", "smiles": "O", "spin": "singlet"}, {"species": "Cu(OH)(iPr-amd)", "name": "(N,N'-diisopropylacetamidinato)(hydroxo)copper", "formula": "C8H18CuN2O", "spin": "doublet", "⟨S²⟩_in_ωB97M-V": 0.754, "starts_relaxed": {"by the learned potential": 40, "by DFT, until clearly higher": 2}, "in_PBE0-D3(BJ)": {"bonds_to_the_centre": [{"ligand": "OH", "count": 1, "distances_Å": {"Cu–O": 1.77}, "bond_order": 0.6, "relaxed_force_constant_N_per_m": 332, "ligand's_intrinsic_charge_e": -0.64}, {"ligand": "iPr-amd", "count": 1, "binds": "by 2 of its 2 possible donor atoms", "distances_Å": {"Cu–N": [1.942, 1.958]}, "sum_of_those_bonds'_orders": 0.73, "ligand's_intrinsic_charge_e": -0.5}], "angles_degrees": {"N–Cu–N": [68], "N–Cu–O": [138, 154]}, "centre's_charge_e": {"intrinsic": 1.14, "Bader": 1.06}, "centre's_intrinsic_spin_population": 0.63, "dipole_moment_D": 4.02, "highest_filled_level_eV": -5.85, "orbital_gap_eV": 3.48, "zero_point_energy_kJ_per_mol": 674.7, "entropy_at_298_K_J_per_mol_K": 549, "strongest_harmonic_infrared_bands_[cm⁻¹,km/mol]": [[667, 153], [1461, 103], [1573, 145], [1584, 601], [3122, 118]], "atoms_Å": "Cu 0.000 0.000 0.000; O -0.003 0.188 1.760; H 0.748 -0.172 2.233; C -2.863 -2.206 -1.402; C -1.371 -2.516 -1.418; C -0.992 -3.440 -0.274; N -0.582 -1.315 -1.329; C -0.289 -0.480 -2.309; C -0.507 -0.737 -3.764; N 0.230 0.633 -1.821; C 0.794 1.710 -2.592; C 0.464 3.035 -1.925; C 2.300 1.539 -2.754; H -3.139 -1.560 -2.237; H -3.456 -3.121 -1.466; H -3.126 -1.691 -0.475; H -1.136 -3.034 -2.358; H 0.070 -3.687 -0.312; H -1.192 -2.952 0.683; H -1.567 -4.367 -0.314; H -1.235 -0.028 -4.164; H 0.422 -0.601 -4.318; H -0.875 -1.745 -3.942; H 0.339 1.712 -3.592; H 0.882 3.060 -0.915; H 0.881 3.872 -2.487; H -0.615 3.171 -1.846; H 2.728 2.351 -3.346; H 2.782 1.538 -1.774; H 2.537 0.593 -3.244"}}, {"species": "HiPr-amd", "name": "N,N'-diisopropylacetamidine", "formula": "C8H18N2", "smiles": "CC(=NC(C)C)NC(C)C", "spin": "singlet"}], "run_times": ["search over shapes, conformers and spins, with the learned potential OrbMol-v2, 4 runs (3 to 55 atoms): 13 to 485 s each on 4 vCPUs (AMD EPYC, Intel Xeon).", "PBE0-D3(BJ) relaxations and vibrations, in the DFT code (55 atoms): 1,895 s on 32 vCPUs (AMD EPYC).", "single points in four functionals, with PBE0's charges and bond orders, in the DFT code, 3 runs (55 to 58 atoms): 639 to 802 s each on 32 vCPUs (AMD EPYC, Intel Xeon).", "PBE0-D3(BJ) relaxations and vibrations, in the DFT code (3 atoms): 7 s on 4 vCPUs (AMD EPYC).", "single points in four functionals, with PBE0's charges and bond orders, in the DFT code, 2 runs (3 atoms): 9 to 13 s each on 4 vCPUs (AMD EPYC).", "PBE0-D3(BJ) relaxations and vibrations, in the DFT code, 2 runs (28 to 30 atoms): 95 to 932 s each on 16 vCPUs (AMD EPYC).", "single points in four functionals, with PBE0's charges and bond orders, in the DFT code, 2 runs (28 to 30 atoms): 60 to 449 s each on 16 vCPUs (AMD EPYC).", "search for the saddle point, with the learned potential OrbMol-v2 (58 atoms): 3,760 s on 4 vCPUs (AMD EPYC).", "PBE0-D3(BJ) saddle search and vibrations, in the DFT code (58 atoms): 987 s on 32 vCPUs (AMD EPYC).", "ωB97M-V saddle search, relaxations and vibrations, in the DFT code (58 atoms): 235 s on one H200."]}